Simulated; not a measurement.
{"formula": "CeOs4P12", "space_group": "Im-3", "property": "the elastic constants, and the bulk, shear and Young's moduli", "method": {"name": "small strains, starting from the crystal as relaxed in vdW-DF-cx", "program": "VASP 6.6.1", "run_in": "vdW-DF-cx", "as_run": ["VASP strained the relaxed crystal, in vdW-DF-cx."], "in_general": "The cell is strained slightly along each independent direction, its atoms are relaxed, and the elastic constants are read from the stresses, in the ground state's own method and magnetic order. The moduli are Hill's means for a dense polycrystal at 0 K. They say how a perfect crystal gives at first, and nothing of when it yields or breaks. Our DFT code, VASP or ABINIT gives the forces and stresses, and our own scripts fit the constants to them. Outside our DFT code they also relax the atoms, and they correct VASP's stress for its cutoff."}, "notes": ["VASP strained the relaxed crystal, in vdW-DF-cx."], "structure": {"cell": {"a": 8.074}, "sites": [["Ce", "2a", 0, 0, 0], ["Os", "8c", 0.25, 0.25, 0.25], ["P", "24g", 0, 0.1437, 0.3549]], "relaxed_in": "vdW-DF-cx", "starting_structure": "a calculated one from the Materials Project"}, "values": {"bulk_modulus_in_GPa": 186, "shear_modulus_in_GPa": 123, "Young's_modulus_in_GPa": 302}, "notes_on_the_results": {"notes": ["Elastic constants in GPa (atoms relaxed under strains of about 1%): C₁₁ = 358, C₁₂ = 100, C₄₄ = 119.", "A polycrystal, by Hill's mean: bulk modulus 186 GPa, shear modulus 123 GPa, Young's modulus 302 GPa, Poisson's ratio 0.23."]}, "run_times": {"this_calculation": ["The learned potential PET-OMat, finite-difference Hessian to precondition DFT's relaxation, 2 runs (17 atoms): 11 s each on 4 vCPUs (AMD EPYC).", "VASP, vdW-DF-cx relaxation in a fixed cell for the elastic constants, 2 runs (17 atoms, 9×9×9 k-mesh, 3 steps): 38 to 63 min each on 32 vCPUs (Intel Xeon).", "Together these used 54 vCPU-hours."]}}